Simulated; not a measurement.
{"formula": "MgAu5In2", "space_group": "I4/mmm", "property": "Mössbauer parameters", "of": {"nucleus": "197Au"}, "method": {"name": "r²SCAN", "program": "dft", "known_error": "Those of linear gold(I) were 11 to 38% too small, and those of square-planar gold(III) up to 1.9 mm/s off, most of all where the measured one is near zero."}, "notes": ["Spin–orbit coupling is left out, which can move the gradients at and beside Au and In. In our tests it moved some heavy elements' by next to nothing, and Bi's in Bi₂Se₃ by over half."], "caution": "Some of these results are doubtful; see the notes after them.", "structure": {"cell": {"a": 4.526, "c": 14.557}, "sites": [["Mg", "2a", 0, 0, 0], ["Au", "2b", 0, 0, 0.5], ["Au", "8g", 0, 0.5, 0.1204], ["In", "4e", 0, 0, 0.2531]], "relaxed_in": "r²SCAN", "starting_structure": "a calculated one from the Alexandria database"}, "values": {"sites": {"Au1": {"isomer_shift_mm_per_s": null, "quadrupole_splitting_mm_per_s": 0.53, "Vzz_1e21_V_per_m2": 4.97, "asymmetry": 0, "Vzz_axis": "along c"}, "Au2": {"isomer_shift_mm_per_s": null, "quadrupole_splitting_mm_per_s": -0.79, "Vzz_1e21_V_per_m2": -7.36, "asymmetry": 0.3, "Vzz_axis": "at right angles to c"}}}, "ground_state": {"method": "r²SCAN", "program": "dft", "energy_above_hull_meV_per_atom": 109, "magnetic_order": "none"}, "notes_on_the_results": {"notes": ["The parameters are for atoms at rest. Velocities are for the γ ray of 77.3 keV. The splitting has the sign of eQVzz, for the ground level's tabulated quadrupole moment Q of +547 mb (Stone, IAEA, INDC(NDS)-0833, 2021). A site's number counts its element's sites in the structure's order.", "At Au1 the isomer shift comes out as −0.11 mm/s.", "At Au2 the isomer shift comes out as +1.93 mm/s.", "At Au2, a coarser mesh of k-points changes the quadrupole splitting by 0.04 mm/s.", "By Löwdin's projections in the DFT code, Au1's d orbitals hold 9.76 electrons, and dxy + dx²−y² − (dxz + dyz)/2 − dz² is +0.02, with z along the axis of Vzz; Au2's d orbitals hold 9.74 electrons, and dxy + dx²−y² − (dxz + dyz)/2 − dz² is +0.01, with z along the axis of Vzz. These counts move charge from anions to cations, so they compare only between sites with like neighbours, and to about 0.03 electron. A positive imbalance makes Vzz more positive, but uneven p orbitals, which aren't counted, often outweigh it.", "The isomer shift is against a source in Pt, from the density at the nucleus by a straight line that is fitted to the measured shifts of 12 sites. It misses those by nearly a fifth of their range, so the shift isn't given as a value.", "The remaining notes are on the crystal's structure and ground state.", "Started from a learned potential's guess instead, DFT relaxes the crystal into another form, with space group I4/mmm and 18.91 Å³ per atom, which is 10 meV per atom lower, and which the energy above the hull doesn't count."]}, "run_times": {"this_property": ["r²SCAN single point with electric field gradients (8 atoms, 2,700 k-points): 50 s on 4 vCPUs (Intel Xeon).", "r²SCAN single point with electric field gradients on a coarser k-mesh as a check (8 atoms, 1,200 k-points): 51 s on 4 vCPUs (Intel Xeon).", "r²SCAN single point (8 atoms, 576 k-points): 17 s on 4 vCPUs (AMD EPYC).", "Together these used 7.9 vCPU-minutes."]}}